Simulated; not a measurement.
{"formula": "CaO", "space_group": "Fm-3m", "property": "relaxed structure and ground state", "method": {"name": "r²SCAN+D4", "program": "dft", "in_general": "The crystal is relaxed with density functional theory in a plane-wave PAW code, using r²SCAN+D4, with spin. That is r²SCAN, a meta-GGA functional, with the D4 correction for dispersion forces. DFT starts from a learned potential's guess (PET-MAD or PET-OMat) where that lies near the starting structure, and from the starting structure too where the guess goes far. A few collinear magnetic orders are tried wherever a moment survives, and the relaxation keeps the starting symmetry unless such an order lowers it. All this is at 0 K, for perfectly ordered crystals, without zero-point energy, spin–orbit coupling or a Hubbard U. D4 adds an attraction between pairs of atoms, whose strength goes by their elements, their numbers of neighbours and their estimated charges, and a term for triples. For many elements the pairs' strength can change abruptly with the number of neighbours, which put steps of up to 40 meV per atom in the energies of their measured crystals as we scaled the cells. Such steps turned up with Be, Na, Mg, K, Ca, Cr, Mn, Fe, Co, Ni, Rb, Sr, Tc, Ru, Pd, In, Sn, Cs, Ba, Eu, Re, Os, Tl and Pb, though seldom with some of them. Smaller ones, of up to about 7 meV per atom, also turned up with some of the other elements, most often Mo and W."}, "notes": ["The dispersion term of r²SCAN+D4 can change abruptly with an atom's number of neighbours. As we scaled measured crystals' cells, this put steps of up to 25 meV per atom in the energies of some with Ca. We didn't check this crystal or its elements' references for such a step. One could make its cell and energy wrong."], "values": {"volume_Å3_per_atom": 13.69, "density_g_per_cm3": 3.4, "formation_energy_eV_per_atom": -3.253, "band_gap_eV": 4.2, "least_direct_gap_eV": 4.57, "magnetic_order": "none"}, "structure": {"cell": {"a": 4.784}, "sites": [["Ca", "4a", 0, 0, 0], ["O", "4b", 0.5, 0.5, 0.5]], "relaxed_in": "r²SCAN+D4", "starting_structure": "a measured one from the Crystallography Open Database", "before_relaxation": {"space_group": "Fm-3m", "cell": {"a": 4.811}, "sites": [["Ca", "4a", 0, 0, 0], ["O", "4b", 0.5, 0.5, 0.5]]}}, "measured": ["Measured at 300 K: a = 4.811 Å (Fiquet et al., Physics and Chemistry of Minerals, 1999; COD 9006712). The relaxed volume is 1.7% smaller."], "notes_on_the_results": {"notes": ["Relaxed CaO: space group Fm-3m, 2 atoms in the primitive cell, 13.69 Å³ per atom, 3.40 g/cm³", "Neighbours: Ca has 6 O at 2.39 Å [CaO₆ octahedron]. O has 6 Ca at 2.39 Å. The shortest Ca–Ca distance is 3.38 Å.", "Formation energy: −3.253 eV per atom, from fcc Ca (space group Fm-3m) and O₂ molecules.", "Magnetism: no moments survive from a start with parallel spins.", "Band gap (r²SCAN+D4): 4.20 eV, indirect, from Γ to X. The least direct gap is 4.57 eV, at X."]}, "run_times": {"this_calculation": ["r²SCAN+D4 single point, 2 runs (2 atoms): 1 s (11×11×11 k-mesh) and 5 s (7×7×7 k-mesh, spin-polarised) on 4 vCPUs (Intel Xeon).", "r²SCAN+D4 relaxation (2 atoms, 7×7×7 k-mesh, 4 steps): 6 s on 4 vCPUs (Intel Xeon).", "r²SCAN+D4 single point with band energies, 2 runs (2 atoms, 7×7×7 k-mesh): 1 s (bands at 73 k-points) and 1 s (bands at 5 k-points) on 4 vCPUs (Intel Xeon).", "Together these used 56 vCPU-seconds."]}}